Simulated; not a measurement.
{"formula": "NaAg2OsCl8", "space_group": "P2/m", "property": "band gap", "method": {"name": "HSE06, without phonons or spin–orbit coupling", "program": "dft", "known_error": "In our tests HSE06 left no gap in two magnets that are measured to have one of about 1 eV or more."}, "notes": ["The calculation keeps the crystal's symmetry, so it could miss a gap that needs orbitals or charges to order, or atoms to pair.", "Spin–orbit coupling, which is left out, can open a gap in a partly filled 4d or 5d shell.", "The remaining notes are on the crystal's structure and ground state.", "Without a U, r²SCAN+rVV10 can turn an insulating oxide or halide with moments into a metal.", "The magnetic orders were compared without spin–orbit coupling, which is strong on Os, and can change which is lowest.", "r²SCAN+rVV10 can give a metal moments that are too large, or that the real one lacks, and can choose the wrong order."], "values": {"band_gap_eV": 0.0}, "structure": {"cell": {"a": 5.972, "b": 7.746, "c": 6.654, "beta": 113.02}, "sites": [["Na", "1a", 0, 0, 0], ["Ag", "2k", 0, 0.2315, 0.5], ["Os", "1b", 0, 0.5, 0], ["Cl", "2m", 0.263, 0, 0.7509], ["Cl", "2n", 0.2068, 0.5, 0.7681], ["Cl", "4o", 0.2604, 0.2905, 0.2185]], "relaxed_in": "r²SCAN+rVV10", "starting_structure": "a calculated one from the Alexandria database"}, "ground_state": {"method": "r²SCAN+rVV10", "program": "dft", "energy_above_hull_meV_per_atom": 40, "band_gap_eV": 0.0, "band_gap_with_spin_orbit_eV": 0.0, "magnetic_order": "antiferromagnetic"}, "notes_on_the_results": {"notes": ["The bands touch, cross or nearly do, so any gap is under 0.05 eV.", "The band edges aren't followed once the gap has closed, so how far the bands overlap or have crossed is unknown.", "The remaining notes are on the crystal's structure and ground state.", "Spin–orbit coupling takes the ground state's density of states at the Fermi level from 0.20 to 0.24 per eV per atom."]}, "run_times": {"this_property": ["HSE06 single point with band energies, 2 runs (24 atoms, 30 k-points, bands at 7 k-points, spin-polarised): 2.0 to 2.3 min each on 32 vCPUs (Intel Xeon).", "PBEsol+U single point, 6 runs (24 atoms, 4 k-points, spin-polarised): 20 to 26 s each on 4 vCPUs (Intel Xeon), summing to 2.4 min.", "PBEsol+U search for the lowest filling of the orbitals (24 atoms, 4 k-points, spin-polarised, light settings): 3.1 min on 4 vCPUs (Intel Xeon).", "Together these used 2.7 vCPU-hours."]}}